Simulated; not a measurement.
{"formula": "Ti2V4C3P3", "space_group": "C2/c", "property": "Bader charges", "method": {"name": "r²SCAN, with Bader's analysis of the density", "program": "our DFT code", "known_error": "In our tests on over 100 crystals, our DFT code's and VASP's mean charges of an element differed by 0.01 e in the median, and by about 0.3 e at most, in perchlorates, where our DFT code's match a calculation with all the electrons."}, "notes": ["A Bader charge is not an oxidation state: in a salt it's usually smaller, and in an alloy it also counts how the atoms share the space.", "Our own script averages the atoms' charges, and gives any maximum of the density on a bond between two like atoms of a non-metal or metalloid to those atoms.", "Electrons between the atoms, as in an electride, count as an atom's unless the density has a maximum there."], "values": {"mean_charges_e": {"Ti": 1.61, "V": 1.4, "C": -1.79, "P": -1.15}, "mean_basin_volumes_Å3": {"Ti": 8.3, "V": 8.5, "C": 11.7, "P": 17.5}}, "structure": {"cell": {"a": 9.306, "b": 5.378, "c": 11.45, "beta": 105.7}, "sites": [["Ti", "8f", 0.0484, 0.0829, 0.8967], ["V", "8f", 0.1158, 0.4154, 0.0968], ["V", "8f", 0.2183, 0.4172, 0.4033], ["C", "4c", 0.25, 0.25, 0], ["C", "8f", 0.0842, 0.253, 0.5], ["P", "4e", 0, 0.5724, 0.25], ["P", "8f", 0.1722, 0.089, 0.2498]], "relaxed_in": "r²SCAN", "starting_structure": "a calculated one from the Open Quantum Materials Database"}, "ground_state": {"method": "r²SCAN", "program": "our DFT code", "energy_above_hull_meV_per_atom": 0, "magnetic_order": "none"}, "run_times": {"this_property": ["Our DFT code, r²SCAN single point with Bader charges (24 atoms, 324 k-points): 31 s on 16 vCPUs (AMD EPYC)."]}}